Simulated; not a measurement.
{"formula": "BaCa4Mg5", "space_group": "P4/mmm", "property": "electric field gradients and quadrupole couplings", "method": {"name": "r²SCAN", "program": "dft", "known_error": "In our tests on 74 crystals, 83 quadrupole couplings of various elements lay typically 10% from the measured ones, and within 25% four times in five, though small ones can be far off."}, "notes": ["The gradients are for atoms at rest. Vzz is the tensor's principal value of largest size. A coupling is the size of eQVzz/h, for the isotope's tabulated quadrupole moment Q (Stone, IAEA, INDC(NDS)-0833, 2021). A site's number counts its element's sites in the structure's order."], "caution": "Some of these results are doubtful; see the notes after them.", "structure": {"cell": {"a": 4.034, "c": 20.424}, "sites": [["Ba", "1a", 0, 0, 0], ["Ca", "2g", 0, 0, 0.2133], ["Ca", "2g", 0, 0, 0.4048], ["Mg", "1d", 0.5, 0.5, 0.5], ["Mg", "2h", 0.5, 0.5, 0.1212], ["Mg", "2h", 0.5, 0.5, 0.3088]], "relaxed_in": "r²SCAN", "starting_structure": "a calculated one from the Alexandria database"}, "values": {"sites": {"Ba": {"Vzz_1e21_V_per_m2": -8.09, "asymmetry": 0.0, "isotope": "137Ba", "quadrupole_coupling_size_MHz": 46.2, "highest_NQR_line_MHz": 23.1}, "Ca1": {"Vzz_1e21_V_per_m2": 0.3, "asymmetry": 0.0, "isotope": "43Ca", "quadrupole_coupling_size_MHz": 0.301, "highest_NQR_line_MHz": 0.064}, "Ca2": {"Vzz_1e21_V_per_m2": 0.12, "asymmetry": 0.0, "isotope": "43Ca", "quadrupole_coupling_size_MHz": 0.121, "highest_NQR_line_MHz": 0.026}, "Mg1": {"Vzz_1e21_V_per_m2": 0.04, "asymmetry": 0.0, "Vzz_axis": "along c", "isotope": "25Mg", "quadrupole_coupling_size_MHz": 0.215, "highest_NQR_line_MHz": 0.065}, "Mg2": {"Vzz_1e21_V_per_m2": -0.05, "asymmetry": 0.0, "Vzz_axis": "along c", "isotope": "25Mg", "quadrupole_coupling_size_MHz": 0.23, "highest_NQR_line_MHz": 0.069}, "Mg3": {"Vzz_1e21_V_per_m2": -0.11, "asymmetry": 0.0, "Vzz_axis": "along c (towards a neighbouring Mg)", "isotope": "25Mg", "quadrupole_coupling_size_MHz": 0.553, "highest_NQR_line_MHz": 0.166}}}, "ground_state": {"method": "r²SCAN", "program": "dft", "energy_above_hull_meV_per_atom": 30, "magnetic_order": "none"}, "notes_on_the_results": {"notes": ["At Mg2, a coarser mesh of k-points changes the gradient by 36%.", "At Mg3, a coarser mesh of k-points changes the gradient by 8%.", "At Ba, Ca1 and Ca2, a coarser mesh of k-points may change the gradient by up to a quarter, or by 0.04 × 10²¹ V/m² where it is small."]}, "run_times": {"this_property": ["r²SCAN single point with electric field gradients, 2 runs (10 atoms): 8 s (576 k-points) and 13 s (1,200 k-points) on 16 vCPUs (AMD EPYC)."]}}